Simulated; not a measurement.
{"material": "amorphous SiO₂/largely crystalline HfO₂ with an oxide layer of 75% Ca and 25% Ti", "family": "dipole layers between amorphous silica and largely crystalline hafnia", "design": {"dopant": "Ti", "codopant": "Ca", "share": 75}, "added_cations_1e14_per_cm2": {"Ca": 5.44, "Ti": 1.81}, "method": "Learned potentials made this structure. NEP89 quenched the two films, and PET-MAD relaxed them, and then, with every mass set to 25 u, melted the middle of the stack at 5000 K, held it at 3200 K for 4.5 ps, cooled it to 1400 K in 9 ps and then to 100 K, and relaxed it. r²SCAN at 500 eV (PAW, Γ point, dipole correction) then relaxed it for up to 12 steps, towards 0.12 eV/Å. Atoms tagged 0 stayed where the potentials put them, and those tagged 2 moved as one body. The undoped stacks' and crystalline oxides' values were calculated beforehand in the DFT code, with the same PAW files. A threshold shift is the vacuum step of a blank, which is the same stack with a layer of HfO₂, less this stack's.", "check_against_measurements": "This method missed its check: for six elements, differences between mean shifts were 0.32 V off, where 0.25 was allowed and predicting no change gives 0.44. That supports a large change's direction, and not its size. The other quantities are unchecked. No measured shift was compared for Ca. Measured with Ti alone, in other stacks: about +0.25 V for 1 nm of its oxide (Maeng et al., Applied Physics Letters 96, 082905, 2010).", "limits": "There is no silicon channel, gate metal or fixed charge, and the layer was put at the interface by hand. The potentials have no explicit long-range electrostatics. PET-MAD's energies favour large dipoles more than r²SCAN's do, so it probably exaggerates differences between layers. The slab's free faces can set its gap. The melt's height is fixed by an assumed volume for each oxide, which the added thickness mostly repeats.", "note": "This is one small glass. Its step scatters from glass to glass by 0.6 to 1.2 V, depending on the layer, so only the mean of many is a prediction. A state's shares are as the DFT code divides it among the atoms, and another division would give other shares.", "zero_of_the_shifts": "The blank only adds HfO₂ to HfO₂, which should shift nothing, yet its vacuum step lies 0.26 ± 0.05 V from that of the stack with no layer, for an unknown cause. So the zero of these shifts is unsure by about that much, and those from the blank were mostly more negative than the measured ones.", "threshold_shift_of_all_cells_V": {"mean": -0.563, "standard_error": 0.072, "cells": 128, "mean_from_the_stack_with_no_layer": -0.298}, "r2SCAN": {"vacuum_step_hafnia_less_silica_eV": -0.851, "slab_gap_eV": 4.019, "highest_filled_state_shares": {"O": 0.95, "Si": 0.0, "Hf": 0.05, "Ca": 0.0, "Ti": 0.0}, "lowest_empty_state_shares": {"O": 0.25, "Si": 0.0, "Hf": 0.05, "Ca": 0.01, "Ti": 0.69}, "threshold_shift_V": -0.538, "largest_force_left_eV_per_angstrom": 0.102, "dopants": {"Ca": {"effective_coordination_number": 4.96, "oxygen_bond_angstrom": 2.338, "share_of_its_oxygens_on_Si": 0.35, "share_of_its_oxygens_on_Hf": 0.62}, "Ti": {"effective_coordination_number": 3.98, "oxygen_bond_angstrom": 1.828, "share_of_its_oxygens_on_Si": 0.0, "share_of_its_oxygens_on_Hf": 0.71}}, "Si_O_Si_bridges": 47, "oxygens_on_one_Si": 3, "O_O_bonds": 0}, "structure_from_the_learned_potentials": {"cell_angstrom": [10.5, 10.5, 29.0], "elements": "O O O Si O O Si Si O O O O O O Si O O Si Si O O O Si O O Si Si Si Si O O O Si Si O O O O O O O O O Si O Si O O O O O O Si Si Si O Si O Si O Si O O Si O Si Si O O O O O O O Hf O O O Hf O O O Hf O O O O Hf Hf Hf O Hf Hf Hf O Hf Hf O Hf O Hf Hf O O O Hf Hf O O O O O Hf O O O Hf O O O Hf Hf O Hf O Hf Hf O O O O O O O O O Hf O O O O O O O O O Ca Ca O Ca O O O O Ti Ca O O Ti O Ca Ca", "tags": "001010111011001110000110000011110101011110001100110011000111111100001100212122211211121222112121112111212212211112122212222121111112221122221212111111111111111111", "positions_angstrom": [[1.993, 1.491, 8.984], [4.124, 2.274, 7.587], [2.351, 8.522, 12.42], [9.264, 4.665, 6.063], [8.57, 8.653, 9.929], [5.684, 2.677, 5.556], [4.801, 9.891, 9.619], [3.946, 3.941, 11.257], [8.277, 0.568, 10.58], [8.797, 4.752, 7.618], [0.663, 10.03, 14.734], [0.958, 5.67, 9.739], [2.145, 7.383, 8.047], [10.11, 0.345, 8.74], [6.702, 5.307, 10.916], [10.155, 8.596, 12.636], [3.636, 3.589, 9.716], [0.971, 0.713, 7.977], [4.201, 2.12, 5.982], [4.209, 0.537, 5.619], [8.827, 8.846, 6.073], [4.348, 2.571, 11.973], [8.739, 10.181, 9.323], [0.707, 1.694, 6.694], [6.186, 9.282, 6.052], [2.077, 8.446, 6.815], [9.853, 7.606, 6.382], [4.667, 9.713, 6.44], [5.11, 1.151, 11.91], [9.065, 8.223, 14.867], [7.86, 4.528, 11.813], [6.82, 4.82, 9.369], [0.854, 7.152, 9.012], [8.99, 3.389, 11.362], [7.365, 2.613, 7.687], [5.189, 5.007, 11.39], [4.688, 10.034, 8.029], [5.857, 8.705, 9.983], [0.686, 6.389, 12.229], [0.815, 8.172, 10.272], [6.553, 1.246, 12.605], [10.065, 7.369, 8.009], [2.804, 2.816, 5.409], [7.881, 3.848, 8.604], [3.354, 9.582, 10.27], [7.989, 0.519, 12.234], [1.689, 9.894, 7.419], [1.978, 3.761, 7.685], [2.547, 4.613, 11.749], [7.176, 6.844, 11.229], [3.549, 8.567, 6.139], [7.71, 10.076, 8.076], [2.8, 9.997, 11.763], [1.093, 5.126, 11.27], [2.926, 2.761, 8.554], [8.186, 3.61, 5.39], [1.425, 3.113, 6.3], [5.302, 0.773, 10.326], [9.856, 9.382, 14.091], [8.954, 0.148, 13.554], [7.214, 8.451, 10.826], [7.353, 9.343, 12.155], [4.128, 0.034, 12.601], [0.929, 7.983, 11.882], [9.304, 6.249, 5.646], [7.235, 2.443, 6.064], [7.643, 9.903, 6.465], [7.726, 0.898, 5.774], [8.808, 3.215, 9.772], [10.496, 3.989, 11.643], [0.268, 4.088, 5.73], [0.856, 7.983, 5.831], [8.282, 4.897, 23.558], [9.446, 8.337, 19.961], [1.738, 3.144, 23.182], [9.0, 1.378, 19.843], [8.28, 1.398, 23.553], [0.267, 10.146, 21.796], [9.653, 8.395, 22.083], [3.964, 10.216, 17.908], [7.41, 3.446, 15.207], [0.265, 3.147, 21.794], [5.34, 8.712, 18.237], [1.482, 10.078, 17.734], [9.864, 6.681, 17.95], [2.99, 10.152, 21.598], [4.18, 8.519, 19.961], [1.739, 10.145, 23.184], [1.739, 6.644, 23.177], [6.99, 6.645, 23.185], [4.4, 3.986, 14.147], [2.54, 3.275, 19.429], [4.405, 8.397, 22.08], [2.649, 10.304, 19.487], [3.033, 8.397, 23.55], [8.204, 9.982, 19.403], [8.383, 6.466, 19.386], [4.55, 6.691, 18.226], [6.986, 3.145, 23.182], [2.002, 2.106, 15.004], [8.169, 3.278, 19.524], [0.9, 5.224, 17.259], [0.59, 1.396, 23.61], [6.5, 2.919, 18.42], [3.033, 4.895, 23.548], [9.653, 1.395, 22.082], [3.314, 3.319, 15.736], [5.842, 8.399, 23.61], [5.515, 3.144, 21.792], [5.389, 8.355, 16.327], [9.371, 9.865, 17.853], [9.466, 4.797, 19.96], [5.088, 1.497, 18.016], [2.992, 6.647, 21.594], [1.664, 5.161, 19.287], [5.518, 6.647, 21.796], [4.4, 1.395, 22.082], [0.592, 4.898, 23.608], [4.477, 1.635, 16.144], [8.241, 10.146, 21.599], [6.988, 10.146, 23.182], [9.651, 4.896, 22.083], [8.283, 8.395, 23.556], [5.495, 4.812, 18.412], [0.592, 8.393, 23.608], [2.907, 6.761, 19.478], [0.359, 8.455, 18.261], [9.12, 3.137, 17.708], [6.852, 6.105, 14.367], [1.552, 1.492, 19.653], [6.918, 5.026, 19.845], [8.24, 6.646, 21.6], [0.267, 6.645, 21.788], [5.841, 4.895, 23.607], [4.127, 1.44, 19.868], [1.428, 3.281, 17.643], [4.404, 4.895, 22.078], [5.839, 1.395, 23.608], [2.986, 3.141, 21.595], [3.032, 1.397, 23.558], [4.111, 4.888, 19.982], [8.237, 3.149, 21.598], [1.638, 8.452, 19.802], [5.519, 10.146, 21.789], [7.526, 5.527, 17.49], [3.968, 3.346, 17.969], [0.11, 1.409, 17.872], [0.524, 1.569, 13.392], [2.314, 5.114, 15.883], [8.738, 6.621, 13.246], [9.909, 5.003, 15.783], [1.918, 7.141, 17.559], [8.924, 2.113, 12.295], [5.198, 4.917, 16.347], [8.452, 4.254, 16.453], [3.803, 6.75, 16.031], [6.48, 0.034, 18.531], [7.181, 8.062, 18.789], [6.013, 4.551, 14.744], [1.592, 0.494, 11.844], [7.469, 7.51, 16.153], [2.702, 0.086, 15.735]]}, "structure_after_r2SCAN": {"cell_angstrom": [10.5, 10.5, 29.0], "elements": "O O O Si O O Si Si O O O O O O Si O O Si Si O O O Si O O Si Si Si Si O O O Si Si O O O O O O O O O Si O Si O O O O O O Si Si Si O Si O Si O Si O O Si O Si Si O O O O O O O Hf O O O Hf O O O Hf O O O O Hf Hf Hf O Hf Hf Hf O Hf Hf O Hf O Hf Hf O O O Hf Hf O O O O O Hf O O O Hf O O O Hf Hf O Hf O Hf Hf O O O O O O O O O Hf O O O O O O O O O Ca Ca O Ca O O O O Ti Ca O O Ti O Ca Ca", "tags": "001010111011001110000110000011110101011110001100110011000111111100001100212122211211121222112121112111212212211112122212222121111112221122221212111111111111111111", "positions_angstrom": [[1.993, 1.491, 8.984], [4.124, 2.274, 7.587], [2.271, 8.486, 12.438], [9.264, 4.665, 6.063], [8.572, 8.688, 9.957], [5.684, 2.677, 5.556], [4.761, 9.897, 9.622], [3.923, 3.946, 11.273], [8.212, 0.614, 10.538], [8.797, 4.752, 7.618], [0.609, 10.022, 14.652], [0.894, 5.659, 9.704], [2.145, 7.383, 8.047], [10.11, 0.345, 8.74], [6.694, 5.346, 10.903], [10.064, 8.51, 12.69], [3.674, 3.542, 9.728], [0.971, 0.713, 7.977], [4.201, 2.12, 5.982], [4.209, 0.537, 5.619], [8.827, 8.846, 6.073], [4.266, 2.593, 12.063], [8.73, 10.201, 9.322], [0.707, 1.694, 6.694], [6.186, 9.282, 6.052], [2.077, 8.446, 6.815], [9.853, 7.606, 6.382], [4.667, 9.713, 6.44], [5.006, 1.16, 11.928], [8.807, 8.48, 14.901], [7.902, 4.635, 11.779], [6.813, 4.82, 9.365], [0.854, 7.152, 9.012], [8.959, 3.449, 11.338], [7.365, 2.613, 7.687], [5.203, 4.977, 11.418], [4.688, 10.034, 8.029], [5.857, 8.751, 9.955], [0.621, 6.352, 12.208], [0.777, 8.155, 10.284], [6.455, 1.241, 12.606], [10.065, 7.369, 8.009], [2.804, 2.816, 5.409], [7.881, 3.848, 8.604], [3.336, 9.502, 10.276], [7.899, 0.568, 12.18], [1.689, 9.894, 7.419], [1.978, 3.761, 7.685], [2.524, 4.668, 11.642], [7.108, 6.886, 11.2], [3.549, 8.567, 6.139], [7.71, 10.076, 8.076], [2.738, 9.937, 11.745], [1.049, 5.121, 11.234], [2.926, 2.761, 8.554], [8.186, 3.61, 5.39], [1.425, 3.113, 6.3], [5.181, 0.802, 10.337], [9.755, 9.441, 14.053], [8.95, 0.22, 13.425], [7.192, 8.481, 10.818], [7.29, 9.393, 12.137], [4.035, 0.024, 12.594], [0.843, 7.95, 11.897], [9.304, 6.249, 5.646], [7.235, 2.443, 6.064], [7.643, 9.903, 6.465], [7.726, 0.898, 5.774], [8.82, 3.23, 9.754], [10.508, 3.925, 11.608], [0.268, 4.088, 5.73], [0.856, 7.983, 5.831], [7.574, 5.67, 23.326], [8.778, 9.102, 19.704], [1.03, 3.917, 22.95], [8.331, 2.146, 19.587], [7.572, 2.17, 23.322], [-0.442, 10.918, 21.565], [8.945, 9.167, 21.851], [3.331, 10.964, 17.75], [6.602, 3.945, 15.284], [-0.444, 3.919, 21.563], [4.673, 9.431, 18.002], [0.837, 10.806, 17.518], [9.215, 7.364, 17.728], [2.281, 10.925, 21.367], [3.496, 9.255, 19.724], [1.031, 10.918, 22.952], [1.031, 7.416, 22.946], [6.281, 7.417, 22.954], [3.738, 4.462, 14.008], [1.905, 4.005, 19.201], [3.697, 9.17, 21.848], [1.96, 11.035, 19.265], [2.325, 9.17, 23.318], [7.56, 10.743, 19.148], [7.712, 7.237, 19.137], [3.846, 7.446, 17.972], [6.277, 3.917, 22.951], [1.354, 2.546, 14.9], [7.522, 4.055, 19.308], [0.205, 5.91, 17.001], [-0.118, 2.169, 23.378], [5.878, 3.693, 18.187], [2.325, 5.667, 23.317], [8.944, 2.168, 21.851], [2.537, 3.914, 15.606], [5.134, 9.172, 23.379], [4.807, 3.917, 21.56], [4.64, 9.119, 16.065], [8.716, 10.626, 17.589], [8.783, 5.586, 19.761], [4.477, 2.253, 17.848], [2.283, 7.419, 21.362], [0.989, 5.855, 19.013], [4.809, 7.42, 21.564], [3.692, 2.167, 21.851], [-0.116, 5.671, 23.376], [3.855, 2.346, 15.992], [7.532, 10.918, 21.367], [6.28, 10.918, 22.951], [8.943, 5.668, 21.851], [7.575, 9.168, 23.324], [4.823, 5.59, 18.164], [-0.116, 9.165, 23.377], [2.209, 7.49, 19.235], [-0.317, 9.177, 17.975], [8.574, 4.066, 17.538], [6.508, 6.457, 14.229], [0.882, 2.248, 19.381], [6.242, 5.809, 19.587], [7.531, 7.418, 21.368], [-0.441, 7.417, 21.557], [5.132, 5.668, 23.375], [3.445, 2.231, 19.652], [0.864, 3.981, 17.312], [3.696, 5.668, 21.846], [5.131, 2.167, 23.377], [2.278, 3.914, 21.364], [2.323, 2.17, 23.326], [3.433, 5.653, 19.746], [7.529, 3.922, 21.367], [0.944, 9.173, 19.539], [4.811, 10.919, 21.558], [6.844, 6.33, 17.237], [3.343, 4.103, 17.741], [-0.523, 2.163, 17.554], [0.367, 1.644, 13.146], [1.604, 5.789, 15.595], [8.647, 6.636, 13.439], [9.231, 5.62, 15.44], [1.23, 7.828, 17.305], [8.762, 2.192, 12.265], [4.512, 5.751, 16.088], [7.729, 5.013, 16.237], [3.0, 7.507, 15.741], [5.828, 0.775, 18.303], [6.517, 8.83, 18.535], [5.328, 5.083, 14.61], [1.521, 0.424, 11.77], [6.728, 8.2, 15.713], [2.336, 0.596, 15.672]]}, "run_times": ["melt and quench of 2 cells with the learned potential PET-MAD, 64 runs (162 atoms): 3,599 to 6,695 s each on 4 vCPUs (AMD EPYC, Intel Xeon).", "r²SCAN relaxation, 128 runs (162 atoms): 122 to 796 s each on 16 vCPUs (AMD EPYC, Intel Xeon).", "HSE06 single point, 4 runs (162 atoms): 448 to 781 s each on 16 vCPUs (AMD EPYC, Intel Xeon)."]}